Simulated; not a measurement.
{"conductor": "W (bcc)", "space_group": "Im-3m (229)", "shape": "a free-standing (110) film", "atoms_in_the_bare_cut's_repeat": "W3", "cover_on_the_upper_face": "F", "nominal_thickness_nm_at_r²SCAN's_lattice": 0.67, "series": ["The (110) films of W (bcc), with F on the upper face", "Covers on the 0.67 nm (110) film of W (bcc)"], "about": "The ballistic conductance counts the channels that are open along the current, with the atoms at rest. It's the most that this perfect periodic structure could pass, with ideal contacts, and isn't a resistivity: a real line conducts far less once it's longer than a mean free path, and roughness can scatter its surface's states most.", "method": "Plane-wave PAW DFT in VASP, in r²SCAN, PBEsol, RPBE and PBEsol+SOC, at 450 eV, with the datasets F and W_sv, about 13 Å of vacuum and no dipole correction. The structure is r²SCAN's, and in PBEsol and RPBE it's scaled evenly to that method's own bulk volume, without being relaxed again. PBEsol+SOC adds spin–orbit coupling to PBEsol's converged potential, without further self-consistency. The self-consistent run, which gives the work function, has a Gaussian smearing of 0.06 eV, and k-points that span 60 Å or more. In its fixed potential we took the bands and their slopes at 330 k-points in r²SCAN. Our own script then continued each level linearly across its cell of that mesh, found the chemical potential at 300 K, and averaged the number of open channels over the electrons' energies. The bulk's values are calculated likewise, along the same direction. The nominal thickness is that of a layer that holds the conductor's atoms at the bulk's mean volume for an atom. The adsorption energy is over the bare film and half of a molecule of F2, at 0 K and with no zero-point energy, so a negative one binds. 1 fΩ m² is 10⁻¹⁵ Ω m², and one quantum is 77.5 µS.", "structure_found_by": "It's a flat cut through the crystal. It keeps r²SCAN's bulk lattice along its plane, in the shortest repeat. PBEsol relaxed all its atoms, both as cut and from a shaken start with no symmetry. The shaken one ended no lower, to within 4 meV, so r²SCAN then relaxed the other. Longer repeats and other packings weren't searched, so it needn't be the lowest form, and a real film might reconstruct or break up. One F atom in each 2 of those repeats was then set on the upper face at 6 places in turn, and the whole film was shaken and relaxed in PBEsol. Those ended up to 0.23 eV apart, and r²SCAN relaxed the lowest, in any symmetry that it nearly had and that cost it no energy. It did the same for the next that was over 0.02 eV higher, and this is the lower of the two. Other coverages, other orders and starts beneath the face weren't tried. The cover has one atom in every 2 repeats of the bare film, or 7.0 per nm². It's perfectly ordered, so it changes the bands but scatters nothing. Its atoms lie 3.2 Å apart, in rows that are 4.5 Å apart and run at 55° to [1-1-1] and 0° to [001]. r²SCAN's relaxation has 0.1 eV of smearing, and k-points that span 40 Å or more. With those it also tried a start with parallel moments and one with mixed signs. No moment of 0.1 μB stayed that lowers the cell by 3 meV, so the final runs start with no spin.", "tests": "Our sums gave free electrons' exact conductance within 1% in one, two and three dimensions, but they can miscount at a node or a small gap, usually upwards, unless the mesh there is very fine. Several metals' bulk conductances are within about 1% of those that a second code, our DFT code, gave by another method, and CoSi's and CuAl2's within 3%. A finer mesh moved most tested bulks' by at most about 1%. In seven films, of Cu, Ru, Mo, NiAl, MoP, CoSi and NbAs, a cutoff of 600 eV, 5 Å more vacuum, denser k-points or a finer mesh for the bands moved r²SCAN's conductance by at most 1.1%, its excess energy by 0.4% and its work function by 0.03 eV (0.7%). ", "lab_check": "The conductance hasn't been checked against measurements. The work functions missed our check, on 24 clean faces of ten elements, in films of 1.5 nm or more, against Derry, Kern and Worth's recommended values (as arXiv:1902.07811 quotes them). On average r²SCAN's were 0.28 eV (5.9%) off, PBEsol's 0.20 eV (4.2%) and RPBE's 0.41 eV (8.7%), mostly too low, where our mark was 5%. Their changes between faces were 38 to 43% off, against a mark of 35%, though about 89% had the right sign.", "results": {"r²SCAN": {"ballistic_conductance_along": {"[1-1-1]": {"in_quanta_of_2e2_over_h_per_nm_of_width": 8.2, "per_area_of_the_cross_section_per_fOhm_m2": 0.944, "the_bulk's_per_fOhm_m2": 0.834, "over_the_bulk's": 1.13, "over_the_bare_film's": 0.703, "quanta_with_the_chemical_potential_shifted_by_eV": {"-0.2": 10.1, "-0.1": 8.34, "+0.1": 7.49, "+0.2": 8.36}, "conductivity_over_the_bulk's_if_all_states_had_one_lifetime": 0.692}, "[001]": {"in_quanta_of_2e2_over_h_per_nm_of_width": 8.69, "per_area_of_the_cross_section_per_fOhm_m2": 1.0, "the_bulk's_per_fOhm_m2": 0.875, "over_the_bulk's": 1.14, "over_the_bare_film's": 0.787, "quanta_with_the_chemical_potential_shifted_by_eV": {"-0.2": 10.8, "-0.1": 9.0, "+0.1": 8.26, "+0.2": 8.72}, "conductivity_over_the_bulk's_if_all_states_had_one_lifetime": 0.815}}, "density_of_states_at_the_chemical_potential_per_eV_and_atom_of_the_conductor": 0.708, "the_bulk's_density_of_states": 0.37, "mean_of_the_two_faces'_work_functions_eV": 5.09, "adsorption_energy_eV_per_atom": -4.08}, "PBEsol": {"lengths_scaled_by": 0.9949, "ballistic_conductance_along": {"[1-1-1]": {"in_quanta_of_2e2_over_h_per_nm_of_width": 8.68, "per_area_of_the_cross_section_per_fOhm_m2": 1.0, "the_bulk's_per_fOhm_m2": 0.953, "over_the_bulk's": 1.05, "over_the_bare_film's": 0.675, "quanta_with_the_chemical_potential_shifted_by_eV": {"-0.2": 10.4, "-0.1": 9.12, "+0.1": 8.39, "+0.2": 9.32}, "conductivity_over_the_bulk's_if_all_states_had_one_lifetime": 0.672}, "[001]": {"in_quanta_of_2e2_over_h_per_nm_of_width": 8.88, "per_area_of_the_cross_section_per_fOhm_m2": 1.03, "the_bulk's_per_fOhm_m2": 0.989, "over_the_bulk's": 1.04, "over_the_bare_film's": 0.715, "quanta_with_the_chemical_potential_shifted_by_eV": {"-0.2": 11.3, "-0.1": 9.58, "+0.1": 8.94, "+0.2": 9.48}, "conductivity_over_the_bulk's_if_all_states_had_one_lifetime": 0.77}}, "density_of_states_at_the_chemical_potential_per_eV_and_atom_of_the_conductor": 0.769, "the_bulk's_density_of_states": 0.442, "mean_of_the_two_faces'_work_functions_eV": 5.11, "adsorption_energy_eV_per_atom": -3.92}, "RPBE": {"lengths_scaled_by": 1.008, "ballistic_conductance_along": {"[1-1-1]": {"in_quanta_of_2e2_over_h_per_nm_of_width": 8.07, "per_area_of_the_cross_section_per_fOhm_m2": 0.922, "the_bulk's_per_fOhm_m2": 0.862, "over_the_bulk's": 1.07, "over_the_bare_film's": 0.668, "quanta_with_the_chemical_potential_shifted_by_eV": {"-0.2": 10.6, "-0.1": 8.73, "+0.1": 8.11, "+0.2": 8.94}, "conductivity_over_the_bulk's_if_all_states_had_one_lifetime": 0.676}, "[001]": {"in_quanta_of_2e2_over_h_per_nm_of_width": 8.59, "per_area_of_the_cross_section_per_fOhm_m2": 0.981, "the_bulk's_per_fOhm_m2": 0.901, "over_the_bulk's": 1.09, "over_the_bare_film's": 0.751, "quanta_with_the_chemical_potential_shifted_by_eV": {"-0.2": 11.0, "-0.1": 9.29, "+0.1": 8.44, "+0.2": 9.18}, "conductivity_over_the_bulk's_if_all_states_had_one_lifetime": 0.791}}, "density_of_states_at_the_chemical_potential_per_eV_and_atom_of_the_conductor": 0.794, "the_bulk's_density_of_states": 0.428, "mean_of_the_two_faces'_work_functions_eV": 4.93, "adsorption_energy_eV_per_atom": -3.61}, "PBEsol+SOC": {"lengths_scaled_by": 0.9949, "ballistic_conductance_along": {"[1-1-1]": {"in_quanta_of_2e2_over_h_per_nm_of_width": 8.14, "per_area_of_the_cross_section_per_fOhm_m2": 0.942, "the_bulk's_per_fOhm_m2": 0.869, "over_the_bulk's": 1.08, "over_the_bare_film's": 0.689, "quanta_with_the_chemical_potential_shifted_by_eV": {"-0.2": 9.8, "-0.1": 8.56, "+0.1": 8.36, "+0.2": 8.76}, "conductivity_over_the_bulk's_if_all_states_had_one_lifetime": 0.691}, "[001]": {"in_quanta_of_2e2_over_h_per_nm_of_width": 8.47, "per_area_of_the_cross_section_per_fOhm_m2": 0.98, "the_bulk's_per_fOhm_m2": 0.89, "over_the_bulk's": 1.1, "over_the_bare_film's": 0.747, "quanta_with_the_chemical_potential_shifted_by_eV": {"-0.2": 10.1, "-0.1": 9.07, "+0.1": 8.49, "+0.2": 8.62}, "conductivity_over_the_bulk's_if_all_states_had_one_lifetime": 0.827}}, "density_of_states_at_the_chemical_potential_per_eV_and_atom_of_the_conductor": 0.71, "the_bulk's_density_of_states": 0.411}}, "agreement_on_the_conductance_per_area": {"[1-1-1]": {"range_across_methods_as_percent_of_their_mean": 9, "it_is": "above the bulk's in every method"}, "[001]": {"range_across_methods_as_percent_of_their_mean": 5, "it_is": "above the bulk's in every method"}}, "inside_the_film": {"about": "In r²SCAN. The shares of the conductance along [1-1-1] weigh each state by its projections on the atoms' spheres, which favour d orbitals.", "layers": 3, "spacings_of_the_top_layers_in_the_bulk_and_here_A": [[2.244, 2.191], [2.244, 2.179]], "the_cover": {"atoms_per_nm2": 7.0, "height_over_the_conductor's_highest_atom_A": 1.58, "bonds_within_1.25_times_its_shortest_A": {"W": [2.13, 2.13]}, "percent_of_the_conductance": 2.7}, "percent_of_the_conductance_by_layer_from_the_top": [["W2", 38.9], ["W2", 18.8], ["W2", 39.6]]}, "structure_in_r²SCAN": {"repeat_A": [[1.8318, 2.5906, 0.0], [-3.6636, 2.5906, 0.0]], "currents'_directions": {"[1-1-1]": [1.0, 0.0, 0.0], "[001]": [0.577, 0.816, 0.0]}, "atoms_A": [["W", 0.049, 0.085, 7.529], ["W", 0.973, 1.379, 9.708], ["W", 0.178, 0.066, 11.899], ["W", -0.863, 2.647, 7.529], ["W", 0.046, 3.944, 9.708], ["W", -0.991, 2.666, 11.899], ["F", -0.407, 1.366, 13.478]]}, "run_times": ["r²SCAN relaxation of a bulk crystal, in VASP, 2 runs (1 atoms): 13 to 32 s each on 16 vCPUs (AMD EPYC, Intel Xeon).", "r²SCAN bands of a bulk crystal, in VASP (1 atoms): 272 s on 16 vCPUs (AMD EPYC).", "PBEsol relaxation of a bulk crystal, in VASP, 2 runs (1 atoms): 5 to 12 s each on 16 vCPUs (AMD EPYC).", "PBEsol bands of a bulk crystal, in VASP (1 atoms): 67 s on 16 vCPUs (Intel Xeon).", "RPBE relaxation of a bulk crystal, in VASP, 2 runs (1 atoms): 11 to 16 s each on 16 vCPUs (AMD EPYC, Intel Xeon).", "RPBE bands of a bulk crystal, in VASP (1 atoms): 48 s on 16 vCPUs (Intel Xeon).", "PBEsol bands with spin–orbit coupling of a bulk crystal, in VASP (1 atoms): 193 s on 16 vCPUs (Intel Xeon).", "PBEsol relaxation of a film, in VASP, 10 runs (3 to 7 atoms): 52 to 854 s each on 16 vCPUs (AMD EPYC, Intel Xeon).", "r²SCAN relaxation of a film, in VASP, 3 runs (3 to 7 atoms): 88 to 491 s each on 16 vCPUs (AMD EPYC).", "r²SCAN single point of a film, in VASP, 7 runs (3 to 7 atoms): 110 to 718 s each on 16 vCPUs (AMD EPYC, Intel Xeon).", "r²SCAN bands of a film, in VASP, 2 runs (3 to 7 atoms): 684 to 1,544 s each on 16 vCPUs (AMD EPYC, Intel Xeon).", "r²SCAN single point of a bulk crystal, in VASP (1 atoms): 51 s on 16 vCPUs (Intel Xeon).", "PBEsol bands of a film, in VASP, 2 runs (3 to 7 atoms): 247 to 621 s each on 16 vCPUs (AMD EPYC, Intel Xeon).", "PBEsol single point of a bulk crystal, in VASP (1 atoms): 38 s on 16 vCPUs (Intel Xeon).", "RPBE bands of a film, in VASP, 2 runs (3 to 7 atoms): 407 to 732 s each on 16 vCPUs (AMD EPYC, Intel Xeon).", "RPBE single point of a bulk crystal, in VASP (1 atoms): 40 s on 16 vCPUs (Intel Xeon).", "PBEsol bands with spin–orbit coupling of a film, in VASP, 2 runs (3 to 7 atoms): 1,541 to 1,608 s each on 16 vCPUs (AMD EPYC, Intel Xeon).", "r²SCAN relaxation of a molecule, in VASP, 2 runs (2 atoms): 22 to 31 s each on 16 vCPUs (AMD EPYC).", "r²SCAN single point of a molecule, in VASP (2 atoms): 42 s on 16 vCPUs (AMD EPYC).", "PBEsol single point of a film, in VASP (3 atoms): 49 s on 16 vCPUs (Intel Xeon).", "PBEsol relaxation of a molecule, in VASP, 2 runs (2 atoms): 6 to 47 s each on 16 vCPUs (AMD EPYC).", "PBEsol single point of a molecule, in VASP (2 atoms): 12 s on 16 vCPUs (AMD EPYC).", "RPBE single point of a film, in VASP (3 atoms): 47 s on 16 vCPUs (AMD EPYC).", "RPBE relaxation of a molecule, in VASP, 2 runs (2 atoms): 8 to 17 s each on 16 vCPUs (AMD EPYC).", "RPBE single point of a molecule, in VASP (2 atoms): 12 s on 16 vCPUs (AMD EPYC)."]}